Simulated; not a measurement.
{"formula": "Ba2Fe3F10", "space_group": "P2_1/c", "property": "a calculation that gave no result", "of": {"calculation": "a slab", "settings": {"faces": 3, "most_electrons": 3000, "hybrid_electrons": 1650, "states": true, "thickness": 12, "hybrid": true}, "face": "(1 0 0)", "cut": "2 of 2"}, "method": {"name": "a slab, for the crystal as relaxed in r²SCAN+U (U = 2.5 eV on Fe)", "program": "dft"}, "notes": ["The remaining notes are on the crystal's structure and ground state.", "In our tests on five chlorides and bromides, the gap in r²SCAN with a U was up to 1.5 eV too narrow. We have tested no fluoride, whose gap may be several eV too narrow.", "r²SCAN+U can choose the wrong magnetic order, or give one to a crystal that really has none."], "caution": "Some of these results are doubtful; see the notes after them.", "structure": {"cell": {"a": 7.893, "b": 6.265, "c": 18.545, "beta": 111.46}, "sites": [["Ba", "4e", 0.188, 0.0022, 0.284], ["Ba", "4e", 0.2165, 0.0172, 0.613], ["Fe", "4e", 0.0413, 0.007, 0.9226], ["Fe", "4e", 0.482, 0.0074, 0.822], ["Fe", "4e", 0.4925, 0.7426, 0.9988], ["F", "4e", 0.0068, 0.752, 0.6587], ["F", "4e", 0.0159, 0.7212, 0.507], ["F", "4e", 0.0459, 0.7242, 0.3508], ["F", "4e", 0.2246, 0.072, 0.7629], ["F", "4e", 0.2498, 0.0502, 0.1389], ["F", "4e", 0.3058, 0.0078, 0.482], ["F", "4e", 0.318, 0.0079, 0.9779], ["F", "4e", 0.4456, 0.7439, 0.2405], ["F", "4e", 0.4665, 0.737, 0.8865], ["F", "4e", 0.4876, 0.2227, 0.3898]], "relaxed_in": "r²SCAN+U (U = 2.5 eV on Fe)", "starting_structure": "a calculated one from the Materials Project"}, "ground_state": {"method": "r²SCAN+U", "program": "dft", "energy_above_hull_meV_per_atom": 0, "magnetic_order": "antiferromagnetic"}, "notes_on_the_results": {"notes": ["Those differ slightly, which adds to the error of any difference between the runs, and can by itself fail a check.", "The slab of (1 0 0) gave no values. A run needed more time or memory than it was given."]}, "run_times": {"this_calculation": ["The learned potential PET-OMat, first guess at the structure, which DFT may not use (120 atoms): 15 s on 4 vCPUs (Intel Xeon).", "The learned potential PET-OMat, screening and relaxations of candidate slabs, 6 runs: from 8 s (at most 96 atoms) to 4.0 min (at most 200 atoms, 3 faces) on 16 vCPUs, summing to 10 min.", "r²SCAN+U relaxation in a fixed cell, 4 runs (120 atoms, spin-polarised): from 15 min (16 k-points, 6 steps) to 33 min (6 k-points, cell with vacuum, 13 steps) on 16 vCPUs, summing to 86 min.", "r²SCAN+U single point, 5 runs (120 atoms, spin-polarised): from 2.9 min (16 k-points) to 13 min (8 k-points, cell with vacuum) on 16 vCPUs, summing to 30 min.", "r²SCAN+U relaxation in a fixed cell, with its SCF unconverged (120 atoms, 3 k-points, spin-polarised, cell with vacuum): 43 min on 16 vCPUs (AMD EPYC).", "r²SCAN+U relaxation in a fixed cell (120 atoms, 3 k-points, spin-polarised, cell with vacuum, 11 steps): 6.8 h on 32 vCPUs (Intel Xeon).", "r²SCAN+U single point, with its SCF unconverged, 4 runs (240 atoms, 8 k-points, spin-polarised, cell with vacuum): 2.7 to 14 h each on 32 vCPUs, summing to 34 h.", "r²SCAN+U single point, out of memory, 2 runs (240 atoms, 8 k-points, spin-polarised, cell with vacuum): 34 to 51 s each on 32 vCPUs (AMD EPYC).", "r²SCAN+U single point with band energies, 2 runs (120 atoms, bands at 1 k-point, spin-polarised): 59 s (4 k-points) and 82 s (8 k-points) on 16 vCPUs (AMD EPYC).", "HSE06 single point with band energies (120 atoms, 4 k-points, bands at 1 k-point, spin-polarised): 4.5 min on 32 vCPUs (AMD EPYC).", "Together these used 1362 vCPU-hours."]}}